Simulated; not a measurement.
{"formula": "Na2HfSi2O7", "space_group": "P-1", "property": "point defect", "of": {"defect": "Dy on Na's site", "site": ["Na", "2i", 0.2604, 0.1539, 0.5072]}, "method": {"name": "r²SCAN supercell at one k-point, searched from several starting structures in PBEsol, corrected for its size, and set against HSE06's band edges, with the 4f electrons of Dy held in the core, as many as Dy³⁺ has", "program": "VASP 6.6.1, with our DFT code for the band edges and the permittivity, and pydefect 0.10.1 for the correction", "known_error": "This sort of defect wasn't checked systematically, but donors' levels deeper than 0.1 eV were 0.4 eV from measured ones on average, and anion vacancies' 0.6 eV; any level at which the 4f shell of Dy gains or loses an electron is missing, and so is any charge that needs one; formation energies were 0.5 eV off for Schottky and Frenkel pairs, nearly all in halides, and a like calculation of neutral oxygen vacancies was 0.8 eV off."}, "notes": ["The remaining notes are on the crystal's structure and ground state.", "The gap in r²SCAN is typically 20 to 30% too narrow, by our tests."], "caution": "Some of these results are doubtful; see the notes after them.", "values": {"host_band_gap_eV": 6.48, "stable_charges": null, "transition_levels": [{"charges": "+2/+1", "above_valence_band_eV": null, "below_conduction_band_eV": null}, {"charges": "+1/0", "above_valence_band_eV": null, "below_conduction_band_eV": null}], "formation_energy_with_fermi_level_at_valence_band_top_eV": {"+2": -7.38, "+1": null, "0": 3.69}, "formation_energy_with_fermi_level_in_mid_gap_eV": -0.91, "growth_for_these_energies": {"favours_the_defect": "most", "chemical_potentials_from_elements_at_0_K_eV": {"Dy": -3.17, "Na": -0.84}, "in_equilibrium_with": ["elemental Si", "solid HfO₂ from the Materials Project", "solid HfSiO₄ from the Materials Project", "solid NaDySiO₄ (structure by analogy)"]}, "unpaired_electrons_outside_4f_shells": {"+2": 0, "+1": 1, "0": 0}}, "structure": {"cell": {"a": 5.43, "b": 6.558, "c": 8.839, "alpha": 70.98, "beta": 87.72, "gamma": 86.04}, "sites": [["Na", "2i", 0.2399, 0.3875, 0.1057], ["Na", "2i", 0.2604, 0.1539, 0.5072], ["Hf", "2i", 0.2783, 0.7925, 0.2725], ["Si", "2i", 0.1867, 0.5606, 0.6643], ["Si", "2i", 0.2737, 0.8516, 0.8549], ["O", "2i", 0.0363, 0.0092, 0.7863], ["O", "2i", 0.0978, 0.5062, 0.326], ["O", "2i", 0.2196, 0.6139, 0.8348], ["O", "2i", 0.2167, 0.7804, 0.5138], ["O", "2i", 0.3218, 0.7849, 0.0438], ["O", "2i", 0.3879, 0.3713, 0.6627], ["O", "2i", 0.4738, 0.0701, 0.2463]], "relaxed_in": "r²SCAN", "starting_structure": "a calculated one from the Materials Cloud three-dimensional crystals database, as copied in the data set Massive Atomic Diversity"}, "ground_state": {"method": "r²SCAN", "program": "our DFT code", "energy_above_hull_meV_per_atom": 0, "magnetic_order": "none"}, "notes_on_the_results": {"notes": ["Charges from +2 to 0 were calculated, in a supercell of 96 atoms whose images lie 10.6 Å apart. There, at one mean-value k-point, away from Γ, VASP relaxed 13 defect structures with PBEsol, and then, with r²SCAN, the best at each charge that the defect held. A relaxation stops, often at its first step in the second functional, once it is predicted to gain under 4 meV more in the first or 8 meV in the second, and that gain is counted. One that runs out of steps may have up to 50 meV left. The size correction (after Kumagai and Oba) uses a static permittivity of 8.0 to 12.0 by axis. Of two sites it is on the one that is lowest at a charge of +2, by 1.24 eV in PBEsol. Its other charges were started only there, and on another site its levels may differ.", "Aligned by the mean electrostatic potential, HSE06's valence-band top lies 0.79 eV below r²SCAN's, and its conduction-band bottom 0.27 eV above r²SCAN's, whose gap is 5.41 eV with the supercell's settings. These values leave out spin–orbit coupling, which hardly changes the ground state's gap. Unless it is said below, a deep level stays put while those edges move, so its depth changes by that edge's shift.", "The charges' crossing (+2/0) lies 5.54 eV above the valence-band top.", "At a charge of +2, it has 8 O at 2.32 to 2.58 Å, where Na had 8 O at 2.43 to 2.89 Å. At a charge of 0, it has 8 O at 2.14 to 2.65 Å, where Na had 8 O at 2.43 to 2.89 Å, and one Na atom has moved 0.8 Å off its site. At a charge of +1 the defect has the localised electron. 45% of its orbital is on one Dy, with 38% on one Hf nearby. The Dy's 8 bonds to O, of 2.32 to 2.58 Å, change by between −0.11 and +0.32 Å. The Dy moves 0.22 Å relative to those neighbours.", "The following capture's numbers are only for information, and aren't settled, since the energy of one of its two charges isn't. At a charge of +1 the defect can capture a hole from the valence-band top, which frees 5.25 eV. The atoms then move, by 4.3 amu^½ Å in mass-weighted distance, and give 1.52 eV to phonons, so the emission peaks at 3.72 eV. Of that relaxation, 0.46 eV is the correction for the cell's size, mostly for the ions' polarisation beyond it. The motion and its forces are only those within the cell. By the forces that set off that motion, the phonons' mean energy is 62 meV, and so the Huang–Rhys factor is 25. That makes the band 0.72 eV wide at half its height in the cold, and 0.79 eV at 300 K. The two states' parabolas cross 2.3 eV up, which is the classical barrier to capture without light. Any error in HSE06's gap passes into these energies.", "The 4f electrons of Dy are held in the core, so any band edge, level or trapping that they would bring is left out. No run was made at a negative charge, since the search stops where PBEsol shows no level of the defect's own for more electrons, so such a state isn't ruled out.", "At a charge of +1 the electron settles deeply on Dy, whose empty d levels r²SCAN may put far too low, so that charge's energy and levels aren't settled.", "These numbers aren't settled, and are only for information. The charges that came out stable are +2, +1 and 0. With the Fermi level at the valence-band top, the formation energy came out at −2.14 eV at a charge of +1. A localised carrier's energy is from an orbital of the distorted cell without it, and moves with its band edge from r²SCAN to HSE06. Counted from the valence-band top, the runs put the level (+2/+1) at 5.25 eV and the level (+1/0) at 5.83 eV.", "O₂ is taken as no richer than at 1000 K and 1 bar, and all else is at 0 K. With the Fermi level less than 3.69 eV above the valence-band top its energy is below zero, so it would form until it had pushed the Fermi level back.", "Only the nearest neighbours are listed, so longer bonds may be left out. HSE06 often makes so wide a gap too narrow, by a few tenths of an eV or, in the widest, by over 2 eV, so levels may lie further from one edge or both than is given, and one just inside the true gap may be missed. The edges' error also passes into the formation energies of charged states, and of those with a shallow or localised carrier."]}, "run_times": {"this_property": ["Our DFT code, r²SCAN single point (24 atoms, 45 k-points): 7 s on 16 vCPUs (AMD EPYC).", "Our DFT code, HSE06 single point (24 atoms, 18 k-points): 53 s on 16 vCPUs (AMD EPYC).", "Our DFT code, r²SCAN single point with band energies (24 atoms, 72 k-points, bands at 4 k-points): 9 s on 16 vCPUs (AMD EPYC).", "Our DFT code, r²SCAN DFPT Γ-point phonons, permittivity and Born charges with their ground state (24 atoms, 45 k-points, further k-points of its own for the field's response): 70 s on 16 vCPUs (AMD EPYC).", "pydefect, finite-size charge corrections, 15 runs: 2 to 4 s each on 4 vCPUs, summing to 35 s.", "Its runs, timed or not, include those on the perfect crystal, and any on an element, but not those behind its hull of competing phases."]}}